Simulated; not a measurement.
{"formula": "NpCo2B6", "space_group": "Immm", "property": "plasma frequency and Fermi velocity", "method": {"name": "r²SCAN", "program": "The DFT code and BoltzTraP2 26.3.1", "known_error": "In our tests on 28 metals, its plasma frequencies missed the measured ones by 13% in the median and were mostly too high, most of all in the magnets Fe and FeSn, at 1.7 and 2.6 times the measured."}, "notes": ["BoltzTraP2 interpolated the bands from 1357 irreducible k-points. The sums over the Fermi surface are at 300 K, without spin–orbit coupling, averaged over magnetic domains. The plasma frequency is Drude's, unscreened. All electrons are taken to have one mean free path λ, which isn't calculated. Correlations that make electrons heavier are left out.", "In reality an actinide's 5f bands are much changed by spin–orbit coupling and by correlation, which are left out, so these figures are only a rough guide wherever those bands reach the Fermi level.", "These are the figures of the magnetic order that is given, and can change much with that order.", "The remaining notes are on the crystal's structure and ground state.", "A partly filled 5f shell has several states in r²SCAN, and a calculation can end in one that is up to 0.1 eV per atom above the lowest, with another gap and another ranking of the magnetic orders. In our tests, r²SCAN's volumes for metals with moments on uranium, plutonium or americium ran from 6% too small to 15% too large.", "The ground state's moments on neptunium are the spins alone, without the orbital moments that spin–orbit coupling brings. The real moments on neptunium, and their order, may be quite different, and in many such metals they vanish.", "DFT can miss strong correlation in the 5f bands of neptunium, so the real states at the Fermi level may be quite different.", "r²SCAN can give a metal moments that are too large, or that the real one lacks, and can choose the wrong order."], "caution": "The crystal's structure or ground state is in some doubt; see the notes after the results.", "structure": {"cell": {"a": 3.132, "b": 6.14, "c": 8.206}, "sites": [["Np", "2a", 0, 0, 0], ["Co", "4j", 0.5, 0, 0.343], ["B", "4h", 0, 0.1443, 0.5], ["B", "8l", 0, 0.2368, 0.3043]], "relaxed_in": "r²SCAN", "starting_structure": "a calculated one from the Open Quantum Materials Database"}, "values": {"plasma_frequency_eV": 2.18, "rms_fermi_velocity_1e5_m_per_s": 2.64, "resistivity_times_mean_free_path_1e-16_ohm_m2": 28.9, "lowest_plasma_frequency_eV": 1.25, "highest_plasma_frequency_eV": 3.27, "resistivity_times_mean_free_path_along_best_axis_1e-16_ohm_m2": 13.4, "resistivity_times_mean_free_path_along_worst_axis_1e-16_ohm_m2": 74.1}, "ground_state": {"method": "r²SCAN", "program": "dft", "energy_above_hull_meV_per_atom": 0, "magnetic_order": "antiferromagnetic"}, "notes_on_the_results": {"notes": ["The plasma frequency is 3.27 eV along b, 1.42 along c and 1.25 along a, with a root mean square of 2.18. On their own k-mesh, these sums have 0.23 states per eV and atom at the Fermi level.", "The resistivity times λ is 13.4 × 10⁻¹⁶ Ω m² along b, 63.8 along c and 74.1 along a, with a harmonic mean of 28.9.", "The remaining notes are on the crystal's structure and ground state.", "In its magnetic order, a distortion shifts atoms by up to 0.01 Å, which is averaged out in the structure that is given."]}, "run_times": {"this_property": ["r²SCAN single point with band energies, 11 runs (36 atoms, 288 k-points, spin-polarised): from 3.5 min (bands at 72 k-points) to 15 min (bands at 320 k-points) on 16 vCPUs (Intel Xeon), summing to 69 min.", "BoltzTraP2, band interpolation and Boltzmann transport, 4 runs (36 atoms, 18 bands): from 5 s (72 irreducible k-points) to 11 s (1,357 irreducible k-points) on 4 vCPUs (AMD EPYC), summing to 29 s.", "Together these used 18 vCPU-hours."]}}